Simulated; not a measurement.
{"title": "A matched pair for the selective deposition of HfO₂: Hf(NMe₂)₄, with SiMe₃(NMe₂) as the inhibitor, on NiSi(010) and on HfO₂", "precursor": "Hf(NMe₂)₄ [tetrakis(dimethylamido)hafnium]", "inhibitor": "SiMe₃(NMe₂) [(dimethylamino)trimethylsilane]", "co-reactant": "H₂O [water]", "series": ["Selective deposition: Hf(NMe₂)₄ [tetrakis(dimethylamido)hafnium], after SiMe₃(NMe₂) [(dimethylamino)trimethylsilane], on two surfaces. The first is each member in turn, and the second is amorphous HfO₂ with 6.7 OH per nm²"], "method": "Plane-wave PAW DFT, on periodic slabs. Learned potentials quenched any glass and proposed the poses and paths, and r²SCAN+rVV10 refined the lowest, so it gives the structures, bond lengths and charges. The other functionals' energies are single points on those structures, with hybrids only where the slab has a gap. A lower pose or path may exist, and only a few sorts of first reaction were searched. On a layer those were up to three sorts at what is left of the surface, and one attack on the inhibitor.", "known_errors": "Such calculations failed our test of whether they predict a measured selectivity. A kinetic rule, which we fixed beforehand, turned their energies into a call of growth on one surface, on the other, or with no selectivity. It was right for 22 of 50 published cases (44%), where always saying “no selectivity” is right for 25. Of the 25 selective cases it got 6 and had 3 backwards, and it called 9 of the other 25 selective. Where all the functionals agreed it was right for 19 of 38. On 24 further cases it got 11, as does that same guess. This tests the slabs, the energies and that rule together, and says nothing of any one energy's accuracy. The simpler comparisons of rates that are given here weren't tested themselves, and neither they nor the methods' agreement should be read as a forecast of whether or where a film grows. Each surface is one small, ideal patch, which is taken to stay as it is. A rate is that of the most reactive site that was found, however scarce, so a face with few such sites can seem as reactive as one with many. Steps, grain boundaries, dirt, later reactions, the precursor's decomposition in the gas and the growth of nuclei are left out, so a ratio of first steps' rates isn't a film's selectivity. This method's transition states missed our check against measurements: r²SCAN+rVV10 put 18 of 19, mostly of small molecules on silicon and metals, lower against the gas than experiments do, and was off by 0.38 eV on average (76% of their mean size, or 3.7 decades in a rate at 250 °C), and rev-vdW-DF2 by 0.30 eV (59%). A second check judged r²SCAN+rVV10's mean errors by pass marks that we fixed beforehand. Its measurements are mostly of small molecules, and its desorptions mostly of weakly bound ones, near 200 K. The 55 free-energy barriers to desorption from metals were 22% off, mostly too high, which passes, but is no better than guessing one value for all (rev-vdW-DF2 was 30% off, mostly too low, and misses). Without Au and Ag r²SCAN+rVV10's error is 32%, which would miss. The 31 on bare oxides and graphite were 18% off, which passes (rev-vdW-DF2 was 29% off, and misses). The 20 prefactors of desorption were 1.5 decades off, mostly too high, which only just passes, but is no better than guessing one value for all. The 16 free-energy barriers to a first reaction on metals were 26% off, mostly too low, which misses (rev-vdW-DF2 was 26% off, mostly too low, and misses). The 14 free-energy barriers to a layer's decomposition on metals were 51% off, mostly too high, which misses, and is no better than guessing one value for all (rev-vdW-DF2 was 50% off, and misses). The worst was four times too high, in a perfect layer that left its fragments no free site, and 3 more layers gave no value. The 10 chances that a precursor reacts at a collision were 4.2 decades off, too high in 8, which misses, and is no better than guessing one value for all (rev-vdW-DF2 was 4.0 decades off, too high in 8, and misses). About half of those references are our estimates from the dose that saturates a face, whereas the calculation is for its best site. The 12 chances that H₂ or CH₄ reacts at a collision with a metal were 1.6 decades off, too high in 12, which passes (rev-vdW-DF2 was 1.0 decades off, too high in 10, and passes). The 43 full layers' densities were 27% off, which misses. On metals the outcome was right for 42 of 43 molecules that react on heating, and 18 of 27 that leave whole, which misses. Another 5 of its slowest cases hadn't ended. No rate was checked for a precursor of Mo, Ru or Hf, on a native oxide, or for any precursor on a layer. The NiSi(010) slab isn't in its lowest form. The values here count from the slab as it was prepared, unless they say otherwise. We didn't test whether a state has taken a lower form.", "definitions": "Energies are electronic ones, in eV, with no zero-point term. A binding energy, a top and a reaction energy count from the surface and the molecule apart, and are negative where they lie lower. A reaction's top is its highest saddle, or what stands in for one, and its products may lie higher still. Its barrier is that top above the whole molecule's bound state, as it's given. No barrier was searched between that state and the gas or a path's start, so the desorption barrier is taken as the binding's size. A reaction's values are those of the site where its path was followed, and its product may lie lower at another. A table of the fastest reaction's rates takes each method's own fastest at each temperature. But on a layer each reaction's way in from the gas was followed too, and gives the top where it's the harder step. A layer's loss counts from the intact layer, with any co-reactant apart. It's that of one of the better-held molecules, so a weaker one may go sooner, and the last ones later. A method that has no value for it is given r²SCAN+rVV10's in the fates. Those and the uptakes are a freshly dosed layer's, before any co-reactant. A star marks what is bound to the surface, and ·H a molecule or ligand that has taken up a hydrogen.", "rates": {"about": "Rates are by transition-state theory, from each named method's energies on r²SCAN+rVV10's structures, with a value for each temperature. The spread is the range of the methods' logarithms. rev-vdW-DF2 and optB88-vdW are close kin, so their agreement shows little. Gases are ideal, with their translation, rigid rotation, symmetry number and spin. Calculated vibrations are r²SCAN+rVV10's harmonic ones, of the whole molecule and of the surface's light atoms that it engages. A small imaginary one counts as real, and any under 50 cm⁻¹ is raised to that. Estimated vibrations come from a rule of ours, which turns a gas's rigid motions into soft vibrations and is fitted to calculated ones, so their prefactors are only typical ones. On 919 calculated states, most of them outside that fit, it misses the free energy's thermal part by 12% on average (about 13-fold in a rate at 280 °C), and by far more with bulky ligands, so it's shifted to match a like calculated state where there is one. For a bulky precursor that is bonded or reacting on an insulator's layer, that shift instead comes from fits of ours to how tightly its structure is held, made on about 4,000 calculated states. With each face left out in turn, they miss those states' thermal part by 5% on average (about threefold in a rate at 250 °C). They're less sure in the most crowded states, and at a top that is no saddle. On a conductor's layer the same fits are used, and are less sure, since they were made on insulators. They're corrected there by half of their mean miss on the clean face, for that precursor or else for others. Every site is taken to cover 0.2 nm², to match the calculated one, to ignore its neighbours and to trap each molecule that strikes it while it's empty. Desorption follows from that by detailed balance. “At once” marks a constant over kT/h, about 10¹³ s⁻¹, where this theory fails and no spread is given. A reaction's rate is how fast an unreacted site is converted for good, if that were its only reaction. A product can fall back until its by-product leaves, or until a further step uses it up, which is assumed to take a second. Only the time that a site spends unreacted is counted, so a rate can exceed that step's. A layer's group that leaves as a molecule counts as lost only once it's in the gas. An H atom that splits off an arriving molecule on a metal is assumed not to return. The rate includes the wait for a molecule, so it can't exceed the collisions, and methods that all reach that limit may still differ on the barrier. Tunnelling, other conformers and a weakly bound molecule's free gliding are left out, so the spread isn't the whole error. These are single steps on an ideal face, and not rates of growth.", "celsius": [150, 250, 350], "pressures_Pa": {"precursor": 10, "inhibitor": 100, "co-reactant": 100}}, "surfaces": {"NiSi(010)": {"is": "bare NiSi(010), in the setting Pnma, whose b is the shortest axis", "note": "This five-layer slab takes a (1×2) distortion of up to 0.5 Å, which is calculated and not a measured one, and an adsorbate can change it.", "work_function_eV": {"r²SCAN+rVV10": 4.78}}, "HfO₂": {"is": "amorphous HfO₂ with 6.7 OH per nm²", "note": "This is one patch of 1.2 nm² of one glass, whose sites differ from each other and from other patches'.", "slab's_band_edges_from_the_vacuum_eV": {"r²SCAN+rVV10": {"highest_filled": -5.69, "lowest_empty": -1.4}, "HSE06-D3(BJ)": {"highest_filled": -6.39, "lowest_empty": -1.07}}}}, "precursor_on_the_clean_surfaces": {"NiSi(010)": {"cell": "1.13 nm², 80 atoms before the gas, 3×3 k-points and 510 eV", "doubts": ["Some of these results are doubtful; see the notes after them."], "whole_molecule": {"held_by": "2 bonds between its N and the face's Si and 1 bond between its Hf and the face's Si", "shortest_distances_Å": {"its N to the face's Si": 1.86, "its Hf to the face's Si": 2.97}, "its_most_stretched_bond": "Hf–N, by 17%", "bader_charge_of_the_bound_molecule_e": -0.39, "binding_energy_eV": {"r²SCAN+rVV10": -3.66, "rev-vdW-DF2": -3.04, "optB88-vdW": -3.14, "spread": "0.62 eV (17%)"}, "vibrations": "calculated", "desorption": {"log10_rate_constant_per_second": {"r²SCAN+rVV10": [-17.2, -9.2, -3.8], "rev-vdW-DF2": [-9.8, -3.2, 1.2], "optB88-vdW": [-11.0, -4.2, 0.4], "spread": [7.4, 6.0, 5.0]}}}, "fastest_reaction_by_r²SCAN+rVV10_at_250_C": {"equation": "Hf(NMe₂)₄ → Hf(NMe₂)₃* + NMe₂*, with further changes of bonds", "doubts": ["Some of these results are doubtful; see the notes after them."], "sort": "scission of its Hf–NMe₂ bond", "lengths_at_its_top_Å": {"Hf–N, parting": 3.55}, "bader_charge_of_the_gas's_atoms_at_its_end_e": -0.96, "vibrations": "calculated", "notes_on_the_results": {"doubts": ["Another proposed path, which might be lower, came to nothing in DFT.", "Bonds other than its own changed too, and the energies include that.", "On its path the molecule comes near its periodic image, so the values include that contact."]}}, "other_reactions": [{"equation": "Hf(NMe₂)₄ → C₈H₂₃HfN₄* + H*, by C–H scission", "doubts": ["Some of these results are doubtful; see the notes after them."], "notes_on_the_results": {"doubts": ["On its path the molecule comes near its periodic image, so the values include that contact.", "Its reaction energy is that of a lower form of the product, to which no way was calculated."]}}], "notes_on_the_results": {"doubts": ["The bound molecule comes within 2.1 Å of its periodic image, so its energy includes that contact."]}}, "HfO₂": {"cell": "1.19 nm², 105 atoms before the gas, 1×1 k-points and 540 eV", "doubts": ["Some of these results are doubtful; see the notes after them."], "whole_molecule": {"held_by": "1 bond between its Hf and the face's O, 1 bond between its N and the face's Hf and 1 hydrogen bond between its N and the face's H", "shortest_distances_Å": {"its Hf to the face's O": 2.13, "its N to the face's Hf": 2.33, "its N to the face's H": 1.88}, "its_most_stretched_bond": "Hf–N, by 11%", "bader_charge_of_the_bound_molecule_e": 0.07, "binding_energy_eV": {"r²SCAN+rVV10": -2.19, "rev-vdW-DF2": -1.83, "optB88-vdW": -2.14, "HSE06-D3(BJ)": -2.18, "ωB97M-V": -2.24, "spread": "0.41 eV (19%)"}, "vibrations": "calculated", "desorption": {"log10_rate_constant_per_second": {"r²SCAN+rVV10": [-2.5, 2.2, 5.5], "rev-vdW-DF2": [5.7, 8.3], "optB88-vdW": [-1.9, 2.7, 5.9], "HSE06-D3(BJ)": [-2.4, 2.3, 5.5], "ωB97M-V": [-3.2, 5.0]}}}, "fastest_reaction_by_r²SCAN+rVV10_at_250_C": {"equation": "O–H* + Hf(NMe₂)₄ → O–Hf(NMe₂)₃* + HNMe₂", "doubts": ["Some of these results are doubtful; see the notes after them."], "sort": "exchange of its NMe₂ with the face's O–H", "lengths_at_its_top_Å": {"O–H, parting": 1.1, "H–N, forming": 1.5, "Hf–O, forming": 2.56}, "desorption_barrier_of_the_by_product_eV": {"r²SCAN+rVV10": 1.08, "rev-vdW-DF2": 0.94, "optB88-vdW": 1.08, "HSE06-D3(BJ)": 0.92, "ωB97M-V": 1.17, "spread": "0.25 eV (23%)"}, "vibrations": "calculated and estimated", "notes_on_the_results": {"doubts": ["Another proposed path, which might be lower, came to nothing in DFT."]}}, "other_reactions": [{"equation": "Hf(NMe₂)₄ → HfC₈H₂₄N₄(H)*, with what it took from the face in brackets", "no_result": "DFT followed it, but its top, its product or its rate was unsound, so its values are left out. As calculated it wasn't clearly faster than those that are given, though it might be."}, {"equation": "Hf(NMe₂)₄ → Hf(NMe₂)₃* + NMe₂*", "no_result": "DFT followed it, but its top, its product or its rate was unsound, so its values are left out. As calculated it wasn't clearly faster than those that are given, though it might be."}], "notes_on_the_results": {"doubts": ["The face has rearranged under the bound molecule, in that 1 of its Hf–O bonds parted. The binding includes that, and no barrier to it was searched for."]}}}, "inhibitor_on_the_clean_surfaces": {"NiSi(010)": {"cell": "1.13 nm², 80 atoms before the gas, 3×3 k-points and 510 eV", "whole_molecule": {"held_by": "1 bond between its N and the face's Si", "shortest_distances_Å": {"its N to the face's Si": 2.02}, "its_most_stretched_bond": "Si–N, by 7%", "bader_charge_of_the_bound_molecule_e": -0.09, "binding_energy_eV": {"r²SCAN+rVV10": -1.54, "rev-vdW-DF2": -1.28, "optB88-vdW": -1.33, "spread": "0.26 eV (17%)"}, "vibrations": "calculated", "desorption": {"log10_prefactor_per_second_at_250_C": 19.2, "log10_rate_constant_per_second": {"r²SCAN+rVV10": [1.9, 5.2, 7.4], "rev-vdW-DF2": [5.0, 7.7, 9.5], "optB88-vdW": [4.4, 7.2, 9.1], "spread": [3.1, 2.5, 2.1]}}}, "fastest_reaction_by_r²SCAN+rVV10_at_250_C": {"equation": "SiMe₃(NMe₂) → C₅H₁₄NSi* + H*, by C–H scission", "doubts": ["Some of these results are doubtful; see the notes after them."], "sort": "scission of one of its C–H bonds", "lengths_at_its_top_Å": {"C–H, parting": 1.59}, "bader_charge_of_the_gas's_atoms_at_its_end_e": -1.46, "reaction_energy_eV": {"r²SCAN+rVV10": -2.61, "rev-vdW-DF2": -2.12, "optB88-vdW": -2.16, "spread": "0.49 eV (19%)"}, "vibrations": "calculated", "log10_prefactor_per_second_at_250_C": 12.3, "notes_on_the_results": {"doubts": ["Its reaction energy is that of a lower form of the product, to which no way was calculated."]}}, "other_reactions": [{"equation": "SiMe₃(NMe₂) → SiMe₃* + NMe₂*", "r²SCAN+rVV10": {"reaction_energy_eV": -1.54}, "notes_on_the_results": {"doubts": ["At 250 °C its product mostly falls back."]}}]}, "HfO₂": {"cell": "1.19 nm², 105 atoms before the gas, 1×1 k-points and 540 eV", "whole_molecule": {"held_by": "1 bond between its N and the face's Hf", "shortest_distances_Å": {"its N to the face's Hf": 2.73}, "its_most_stretched_bond": "Si–N, by 4%", "bader_charge_of_the_bound_molecule_e": 0.02, "binding_energy_eV": {"r²SCAN+rVV10": -1.17, "rev-vdW-DF2": -0.89, "optB88-vdW": -1.18, "HSE06-D3(BJ)": -1.27, "ωB97M-V": -1.31, "spread": "0.42 eV (36%)"}, "vibrations": "calculated", "desorption": {"log10_prefactor_per_second_at_250_C": 19.3, "log10_rate_constant_per_second": {"r²SCAN+rVV10": [6.9, 9.3, 10.9], "rev-vdW-DF2": [10.4, 12.1, "at once"], "optB88-vdW": [6.9, 9.3, 10.9], "HSE06-D3(BJ)": [5.8, 8.4, 10.1], "ωB97M-V": [5.3, 8.0, 9.8], "spread": [5.1, 4.1, null]}}}, "fastest_reaction_by_r²SCAN+rVV10_at_250_C": {"equation": "O–H* + SiMe₃(NMe₂) → O–SiMe₃* + HNMe₂", "sort": "exchange of its NMe₂ with the face's O–H", "lengths_at_its_top_Å": {"O–H, parting": 1.67, "H–N, forming": 1.04, "Si–O, forming": 1.85}, "reaction_energy_with_the_by_product_in_the_gas_eV": {"r²SCAN+rVV10": -0.96, "rev-vdW-DF2": -0.85, "optB88-vdW": -0.94, "ωB97M-V": -0.95}, "desorption_barrier_of_the_by_product_eV": {"r²SCAN+rVV10": 0.95, "rev-vdW-DF2": 0.84, "optB88-vdW": 1.01, "HSE06-D3(BJ)": 0.97, "ωB97M-V": 0.93, "spread": "0.17 eV (18%)"}, "vibrations": "calculated", "log10_prefactor_per_second_at_250_C": 11.8}, "other_reactions": [{"equation": "SiMe₃(NMe₂) → SiMe₃* + NMe₂*, with further changes of bonds", "doubts": ["Some of these results are doubtful; see the notes after them."], "r²SCAN+rVV10": {"reaction_energy_eV": -1.41}, "notes_on_the_results": {"doubts": ["Bonds other than its own changed too, and the energies include that.", "Its reaction energy is that of a lower form of the product, to which no way was calculated."]}}]}}, "inhibitor_layers": {"NiSi(010)": {"form": "a layer of SiC₅H₁₄N from SiMe₃(NMe₂), held by C–Si and N–Si bonds (SiMe₃(NMe₂) → SiC₅H₁₄N* + ½ H₂)", "doubts": ["Some of these results are doubtful; see the notes after them."], "molecules_in_the_cell": 1, "molecules_per_nm2": 0.9, "height_Å": 5.2, "bonds_to_the_face": {"C–Si": {"for_each_molecule": 1.0, "mean_Å": 1.9}, "N–Si": {"for_each_molecule": 1.0, "mean_Å": 2.02}}, "share_of_the_face_hidden_from_above": 0.38, "widest_opening_from_above_Å": 7.2, "energy_of_adding_the_first_eV": {"r²SCAN+rVV10": -1.83, "rev-vdW-DF2": -1.48, "optB88-vdW": -1.51, "spread": "0.35 eV (19%)"}, "loss_by_heat": {"equation": "C₅H₁₄NSi* → CH₂* + C₄H₁₂NSi*", "doubts": ["Only the scission of one of each molecule's Si–C bonds was searched. Its other bonds may part far sooner.", "Some of these results are doubtful; see the notes after them."], "reaction_energy_eV": {"r²SCAN+rVV10": 1.13, "rev-vdW-DF2": 0.98, "optB88-vdW": 0.98, "spread": "0.15 eV (13%)"}, "vibrations": "calculated and estimated", "log10_rate_of_crossing_its_top_per_molecule_per_second": {"r²SCAN+rVV10": [-11.0, -6.3, -3.2], "rev-vdW-DF2": [-8.5, -4.3, -1.5], "optB88-vdW": [-8.5, -4.3, -1.5], "spread": [2.5, 2.0]}, "notes_on_the_results": {"doubts": ["By r²SCAN+rVV10 at 250 °C its product mostly falls back, so its rate of crossing is an upper limit on its decomposing by this path.", "In C₅H₁₄NSi* → CH₂* + C₄H₁₂NSi* nothing was followed to the gas. Its products lie where the path ended, which may be far above their lowest places. So the molecule may decompose nearly as fast as it crosses that top."]}}, "notes_on_the_results": {"doubts": ["The layer that we call full hides 38% of the face, not counting the face's own groups, and has an opening 7.2 Å wide. Molecules in another form might fill that."]}}, "HfO₂": {"height_Å": 3.5, "bonds_to_the_face": {"Si–O": {"for_each_molecule": 1.0, "mean_Å": 1.66}}, "share_of_the_face_hidden_from_above": 0.76, "widest_opening_from_above_Å": 3.5, "widest_opening_with_one_missing_Å": 5.1, "face's_protons_left_in_the_cell": {"O–H": 5}, "energy_of_adding_the_first_eV": {"rev-vdW-DF2": -0.89, "optB88-vdW": -1.01, "HSE06-D3(BJ)": -1.08, "ωB97M-V": -1.03}, "loss_by_heat": {"equation": "C₃H₉OSi* + H* → C₃H₁₀OSi", "note": "In r²SCAN+rVV10 its top is crossed far faster than this, and the rate is set by the escape of what leaves.", "reaction_energy_with_the_by_product_adsorbed_eV": {"r²SCAN+rVV10": 0.79, "rev-vdW-DF2": 0.72, "optB88-vdW": 0.72, "HSE06-D3(BJ)": 0.78, "ωB97M-V": 0.82, "spread": "0.10 eV (13%)"}, "reaction_energy_with_the_by_product_in_the_gas_eV": {"r²SCAN+rVV10": 2.28, "rev-vdW-DF2": 2.02, "optB88-vdW": 2.25, "HSE06-D3(BJ)": 2.31, "ωB97M-V": 2.36, "spread": "0.34 eV (15%)"}, "vibrations": "calculated", "log10_rate_per_molecule_per_second": {"r²SCAN+rVV10": [-7.8, -2.8, 0.5], "rev-vdW-DF2": [-4.7, -0.3, 2.6], "optB88-vdW": [-7.4, 0.8], "HSE06-D3(BJ)": [-8.2, -3.1, 0.3], "ωB97M-V": [-8.7, -3.6, -0.1]}}, "loss_by_H₂O": {"equation": "C₃H₉OSi* + H₂O → C₃H₁₀OSi + OH*", "reaction_energy_with_the_by_product_in_the_gas_eV": {"r²SCAN+rVV10": 0.47, "rev-vdW-DF2": 0.45, "optB88-vdW": 0.6, "HSE06-D3(BJ)": 0.62, "ωB97M-V": 0.55, "spread": "0.17 eV (36%)"}, "vibrations": "calculated", "log10_rate_per_molecule_per_second": {"r²SCAN+rVV10": [0.6, 1.0, 1.1], "rev-vdW-DF2": [0.1, 0.3, 0.5], "optB88-vdW": [0.1, 0.5, 0.7], "HSE06-D3(BJ)": [-0.7, -0.3, 0.0], "ωB97M-V": [-0.4, 0.3, 0.5], "spread": [1.3, 1.3, 1.1]}}}}, "precursor_on_a_full_layer": {"HfO₂": {"note": "These take the layer as given, though r²SCAN+rVV10 doesn't show it to stay at 350 °C.", "cell": "1.19 nm², with 141 atoms in the slab and its layer, 1×1 k-points and a cutoff of 540 eV", "not_searched": ["The clean face's reaction Hf(NMe₂)₄ → Hf(NMe₂)₃* + NMe₂* wasn't searched here."], "whole_molecule": {"held_by": "no bond or hydrogen bond, going by distances", "shortest_distances_Å": {"its N to an inhibitor's H": 2.48}, "height_of_its_Hf_above_the_undisturbed_layer's_highest_heavy_atom_Å": 0.6, "bader_charge_of_the_bound_molecule_e": 0.01, "binding_energy_eV": {"r²SCAN+rVV10": -0.94, "rev-vdW-DF2": -0.76, "optB88-vdW": -1.22, "HSE06-D3(BJ)": -1.06, "ωB97M-V": -1.1, "spread": "0.46 eV (49%)"}, "vibrations": "estimated", "desorption": {"log10_prefactor_per_second_at_250_C": 19.1, "log10_rate_constant_per_second": {"r²SCAN+rVV10": [9.2, 11.1, 12.4], "rev-vdW-DF2": [11.4, 12.9, "at once"], "optB88-vdW": [5.9, 8.5, 10.1], "HSE06-D3(BJ)": [7.8, 10.0, 11.4], "ωB97M-V": [7.3, 9.6, 11.1], "spread": [5.5, 4.4, null]}}}, "fastest_reaction_by_r²SCAN+rVV10_at_250_C": {"equation": "Hf(NMe₂)₄ → HfC₈H₂₄N₄(H)*, with what it took from the face in brackets", "doubts": ["Some of these results are doubtful; see the notes after them."], "sort": "a reaction in which the face's O–H bond parts", "lengths_at_its_top_Å": {"O–H, parting": 1.2, "N–H, forming": 1.34}, "reaction_energy_eV": {"r²SCAN+rVV10": -0.79, "rev-vdW-DF2": -0.58, "optB88-vdW": -1.09, "HSE06-D3(BJ)": -0.82, "ωB97M-V": -0.91, "spread": "0.51 eV (65%)"}, "vibrations": "calculated and estimated", "log10_prefactor_per_second_at_250_C": 10.8, "notes_on_the_results": {"doubts": ["By r²SCAN+rVV10 at 250 °C its product mostly falls back, so its rate rests on the assumed further step, and would be higher if that is quicker.", "Its product has a HfC₈H₂₅N₄ with no bond to the face or the layer. Whether that would stay wasn't calculated."]}}, "other_reactions": [{"equation": "O–H* + Hf(NMe₂)₄ → O–Hf(NMe₂)₃* + HNMe₂", "doubts": ["Some of these results are doubtful; see the notes after them."], "notes_on_the_results": {"doubts": ["The search drew one of the face's own O atoms 2.1 Å up in the products, and the energies include that. No barrier to that was calculated.", "Other bonds changed too, or an inhibitor was pushed up, and the energies include that."]}}, {"equation": "O–[C₃H₉Si]* + Hf(NMe₂)₄ → O–Hf(NMe₂)₃* + [C₃H₉Si]NMe₂, where the inhibitor's group is in square brackets", "doubts": ["Some of these results are doubtful; see the notes after them."], "notes_on_the_results": {"doubts": ["Its saddle wasn't followed down to the reactants and the products.", "Other bonds changed too, or an inhibitor was pushed up, and the energies include that."]}}]}}, "precursor_on_a_layer_with_one_molecule_missing": {"NiSi(010)": "The cell holds one molecule, so this is the clean surface.", "HfO₂": {"note": "These take the layer as given, though r²SCAN+rVV10 doesn't show it to stay at 350 °C.", "cell": "1.19 nm², with 129 atoms in the slab and its layer, 1×1 k-points and a cutoff of 540 eV", "not_searched": ["The clean face's reaction Hf(NMe₂)₄ → Hf(NMe₂)₃* + NMe₂* wasn't searched here."], "whole_molecule": {"held_by": "no bond or hydrogen bond, going by distances", "shortest_distances_Å": {"its H to the face's Hf": 2.69}, "height_of_its_Hf_above_the_undisturbed_layer's_highest_heavy_atom_Å": 0.2, "bader_charge_of_the_bound_molecule_e": 0.01, "binding_energy_eV": {"r²SCAN+rVV10": -1.04, "rev-vdW-DF2": -0.9, "optB88-vdW": -1.33, "HSE06-D3(BJ)": -1.25, "ωB97M-V": -1.15, "spread": "0.43 eV (41%)"}, "vibrations": "estimated", "desorption": {"log10_prefactor_per_second_at_250_C": 19.1, "log10_rate_constant_per_second": {"r²SCAN+rVV10": [8.1, 10.2, 11.6], "rev-vdW-DF2": [9.7, 11.5, 12.7], "optB88-vdW": [4.6, 7.4, 9.3], "HSE06-D3(BJ)": [5.6, 8.2, 9.9], "ωB97M-V": [6.8, 9.1, 10.7], "spread": [5.1, 4.1, 3.4]}}}, "other_reactions": [{"doubts": ["Its top is a structure with a sum of its reacting bonds' lengths held where, in DFT's own scan along that, the force on its spring changed sign.", "Some of these results are doubtful; see the notes after them."], "notes_on_the_results": {"doubts": ["Its top is a constrained structure, and no saddle.", "Other bonds changed too, or an inhibitor was pushed up, and the energies include that."]}}]}}, "run_times": {"about": "Measured hours of all the calculations that this pair draws on, most of which other records share. A card is a GPU.", "programs": ["dft", "dft", "PET-MAD-S 1.6.0", "dft-python", "simple-dftd3 1.7"], "r²SCAN+rVV10": {"core_hours": 1855.98}, "rev-vdW-DF2": {"core_hours": 99.37}, "optB88-vdW": {"core_hours": 90.92}, "HSE06-D3(BJ)": {"core_hours": 12.44, "card_hours": 0.41}, "ωB97M-V": {"core_hours": 35.39, "card_hours": 0.89}, "searches, and other runs": {"core_hours": 614.29, "card_hours": 0.3}}}